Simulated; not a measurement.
{"title": "A matched pair for the selective deposition of HfO₂: HfCl₄, with aniline as the inhibitor, on Cu(110) and on SiO₂", "precursor": "HfCl₄ [hafnium tetrachloride]", "inhibitor": "aniline", "series": ["Selective deposition: HfCl₄ [hafnium tetrachloride], after aniline, on two surfaces. The first is each member in turn, and the second is amorphous SiO₂ with 4.1 OH per nm²"], "method": "Plane-wave PAW DFT, on periodic slabs. Learned potentials quenched any glass and proposed the poses and paths, and r²SCAN+rVV10 refined the lowest, so it gives the structures, bond lengths and charges. The other functionals' energies are single points on those structures, with hybrids only where the slab has a gap. A lower pose or path may exist, and only a few sorts of first reaction were searched. On a layer those were up to three sorts at what is left of the surface, and one attack on the inhibitor.", "known_errors": "Such calculations failed our test of whether they predict a measured selectivity. A kinetic rule, which we fixed beforehand, turned their energies into a call of growth on one surface, on the other, or with no selectivity. It was right for 22 of 50 published cases (44%), where always saying “no selectivity” is right for 25. Of the 25 selective cases it got 6 and had 3 backwards, and it called 9 of the other 25 selective. Where all the functionals agreed it was right for 19 of 38. On 24 further cases it got 11, as does that same guess. This tests the slabs, the energies and that rule together, and says nothing of any one energy's accuracy. The simpler comparisons of rates that are given here weren't tested themselves, and neither they nor the methods' agreement should be read as a forecast of whether or where a film grows. Each surface is one small, ideal patch, which is taken to stay as it is. A rate is that of the most reactive site that was found, however scarce, so a face with few such sites can seem as reactive as one with many. Steps, grain boundaries, dirt, later reactions, the precursor's decomposition in the gas and the growth of nuclei are left out, so a ratio of first steps' rates isn't a film's selectivity. This method's transition states missed our check against measurements: r²SCAN+rVV10 put 18 of 19, mostly of small molecules on silicon and metals, lower against the gas than experiments do, and was off by 0.38 eV on average (76% of their mean size, or 3.7 decades in a rate at 250 °C), and rev-vdW-DF2 by 0.30 eV (59%). A second check judged r²SCAN+rVV10's mean errors by pass marks that we fixed beforehand. Its measurements are mostly of small molecules, and its desorptions mostly of weakly bound ones, near 200 K. The 55 free-energy barriers to desorption from metals were 22% off, mostly too high, which passes, but is no better than guessing one value for all (rev-vdW-DF2 was 30% off, mostly too low, and misses). Without Au and Ag r²SCAN+rVV10's error is 32%, which would miss. The 31 on bare oxides and graphite were 18% off, which passes (rev-vdW-DF2 was 29% off, and misses). The 20 prefactors of desorption were 1.5 decades off, mostly too high, which only just passes, but is no better than guessing one value for all. The 16 free-energy barriers to a first reaction on metals were 26% off, mostly too low, which misses (rev-vdW-DF2 was 26% off, mostly too low, and misses). The 14 free-energy barriers to a layer's decomposition on metals were 51% off, mostly too high, which misses, and is no better than guessing one value for all (rev-vdW-DF2 was 50% off, and misses). The worst was four times too high, in a perfect layer that left its fragments no free site, and 3 more layers gave no value. The 10 chances that a precursor reacts at a collision were 4.2 decades off, too high in 8, which misses, and is no better than guessing one value for all (rev-vdW-DF2 was 4.0 decades off, too high in 8, and misses). About half of those references are our estimates from the dose that saturates a face, whereas the calculation is for its best site. The 12 chances that H₂ or CH₄ reacts at a collision with a metal were 1.6 decades off, too high in 12, which passes (rev-vdW-DF2 was 1.0 decades off, too high in 10, and passes). The 43 full layers' densities were 27% off, which misses. On metals the outcome was right for 42 of 43 molecules that react on heating, and 18 of 27 that leave whole, which misses. Another 5 of its slowest cases hadn't ended. No rate was checked for a precursor of Mo, Ru or Hf, on a native oxide, or for any precursor on a layer. The SiO₂ slab isn't in its lowest form. The values here count from the slab as it was prepared, unless they say otherwise.", "definitions": "Energies are electronic ones, in eV, with no zero-point term. A binding energy, a top and a reaction energy count from the surface and the molecule apart, and are negative where they lie lower. A reaction's top is its highest saddle, or what stands in for one, and its products may lie higher still. Its barrier is that top above the whole molecule's bound state, as it's given. No barrier was searched between that state and the gas or a path's start, so the desorption barrier is taken as the binding's size. A reaction's values are those of the site where its path was followed, and its product may lie lower at another. A table of the fastest reaction's rates takes each method's own fastest at each temperature. But on a layer each reaction's way in from the gas was followed too, and gives the top where it's the harder step. A star marks what is bound to the surface, and ·H a molecule or ligand that has taken up a hydrogen.", "rates": {"about": "Rates are by transition-state theory, from each named method's energies on r²SCAN+rVV10's structures, with a value for each temperature. The spread is the range of the methods' logarithms. rev-vdW-DF2 and optB88-vdW are close kin, so their agreement shows little. Gases are ideal, with their translation, rigid rotation, symmetry number and spin. Calculated vibrations are r²SCAN+rVV10's harmonic ones, of the whole molecule and of the surface's light atoms that it engages. A small imaginary one counts as real, and any under 50 cm⁻¹ is raised to that. Vibrations from the clean face are r²SCAN+rVV10's harmonic ones for the same sort of state without the inhibitor, so they leave out any entropy that crowding takes. Estimated vibrations come from a rule of ours, which turns a gas's rigid motions into soft vibrations and is fitted to calculated ones, so their prefactors are only typical ones. On 919 calculated states, most of them outside that fit, it misses the free energy's thermal part by 12% on average (about 13-fold in a rate at 280 °C), and by far more with bulky ligands, so it's shifted to match a like calculated state where there is one. Every site is taken to cover 0.2 nm², to match the calculated one, to ignore its neighbours and to trap each molecule that strikes it while it's empty. Desorption follows from that by detailed balance. “At once” marks a constant over kT/h, about 10¹³ s⁻¹, where this theory fails and no spread is given. A reaction's rate is how fast an unreacted site is converted for good, if that were its only reaction. A product can fall back until its by-product leaves, or until a further step uses it up, which is assumed to take a second. Only the time that a site spends unreacted is counted, so a rate can exceed that step's. An H atom that splits off an arriving molecule on a metal is assumed not to return. The rate includes the wait for a molecule, so it can't exceed the collisions, and methods that all reach that limit may still differ on the barrier. Tunnelling, other conformers and a weakly bound molecule's free gliding are left out, so the spread isn't the whole error. These are single steps on an ideal face, and not rates of growth.", "celsius": [150, 250, 350], "pressures_Pa": {"precursor": 10, "inhibitor": 100}}, "surfaces": {"Cu(110)": {"is": "bare Cu(110)", "work_function_eV": {"r²SCAN+rVV10": 4.54}}, "SiO₂": {"is": "amorphous SiO₂ with 4.1 OH per nm²", "note": "This is one patch of 1.5 nm² of one glass, whose sites differ from each other and from other patches'. It has strained small rings, and hollows about 5 Å deep.", "slab's_band_edges_from_the_vacuum_eV": {"r²SCAN+rVV10": {"highest_filled": -8.15, "lowest_empty": -1.93}, "HSE06-D3(BJ)": {"highest_filled": -9.09, "lowest_empty": -1.75}}}}, "precursor_on_the_clean_surfaces": {"Cu(110)": {"cell": "1.08 nm², 72 atoms before the gas, 4×4 k-points and 510 eV", "whole_molecule": {"held_by": "5 bonds between its Hf and the face's Cu and 4 bonds between its Cl and the face's Cu", "shortest_distances_Å": {"its Hf to the face's Cu": 2.73, "its Cl to the face's Cu": 2.32}, "its_most_stretched_bond": "Hf–Cl, by 7%", "bader_charge_of_the_bound_molecule_e": -0.41, "binding_energy_eV": {"r²SCAN+rVV10": -2.57, "rev-vdW-DF2": -1.79, "optB88-vdW": -1.75, "spread": "0.82 eV (32%)"}, "vibrations": "calculated", "desorption": {"log10_prefactor_per_second_at_250_C": 17.4, "log10_rate_constant_per_second": {"r²SCAN+rVV10": [-12.0, -6.3, -2.5], "rev-vdW-DF2": [-2.6, 1.2, 3.8], "optB88-vdW": [-2.2, 1.6, 4.1], "spread": [9.8, 7.9, 6.6]}}}, "fastest_reaction_by_r²SCAN+rVV10_at_250_C": {"equation": "HfCl₄ → HfCl₃* + Cl*", "doubts": ["Some of these results are doubtful; see the notes after them."], "sort": "scission of its Hf–Cl bond", "lengths_at_its_top_Å": {"Hf–Cl, parting": 4.14}, "bader_charge_of_the_gas's_atoms_at_its_end_e": -0.31, "reaction_energy_eV": {"r²SCAN+rVV10": -2.03, "rev-vdW-DF2": -1.36, "optB88-vdW": -1.36, "spread": "0.67 eV (33%)"}, "vibrations": "calculated", "log10_prefactor_per_second_at_250_C": 13.2, "notes_on_the_results": {"doubts": ["By r²SCAN+rVV10 at 250 °C its product mostly falls back, so its rate rests on the assumed further step, and would be higher if that is quicker, as when its parts move apart on the metal or one of them desorbs.", "Its saddle is very loose, or another motion's.", "Its reaction energy is that of a lower form of the product, to which no way was calculated."]}}}, "SiO₂": {"cell": "1.45 nm², 101 atoms before the gas, 1×1 k-points and 540 eV", "whole_molecule": {"held_by": "2 bonds between its Hf and the face's O and 2 hydrogen bonds between its Cl and the face's H", "shortest_distances_Å": {"its Hf to the face's O": 2.32, "its Cl to the face's H": 2.36}, "its_most_stretched_bond": "Hf–Cl, by 6%", "bader_charge_of_the_bound_molecule_e": -0.04, "binding_energy_eV": {"r²SCAN+rVV10": -1.32, "rev-vdW-DF2": -1.03, "optB88-vdW": -1.28, "HSE06-D3(BJ)": -1.36, "ωB97M-V": -1.44, "spread": "0.41 eV (31%)"}, "vibrations": "calculated", "desorption": {"log10_prefactor_per_second_at_250_C": 17.4, "log10_rate_constant_per_second": {"r²SCAN+rVV10": [3.0, 5.7, 7.6], "rev-vdW-DF2": [6.4, 8.5, 9.9], "optB88-vdW": [3.5, 6.2, 8.0], "HSE06-D3(BJ)": [2.5, 5.4, 7.3], "ωB97M-V": [1.6, 4.6, 6.7], "spread": [4.8, 3.9, 3.2]}}}, "fastest_reaction_by_r²SCAN+rVV10_at_250_C": {"equation": "O–H* + HfCl₄ → O–HfCl₃* + HCl", "sort": "exchange of its Cl with the face's O–H", "lengths_at_its_top_Å": {"O–H, parting": 1.39, "H–Cl, forming": 1.43, "Hf–O, forming": 2.1}, "reaction_energy_with_the_by_product_in_the_gas_eV": {"r²SCAN+rVV10": -0.56, "rev-vdW-DF2": -0.43, "optB88-vdW": -0.59, "HSE06-D3(BJ)": -0.66, "ωB97M-V": -0.67, "spread": "0.24 eV (43%)"}, "desorption_barrier_of_the_by_product_eV": {"r²SCAN+rVV10": 0.5, "rev-vdW-DF2": 0.4, "optB88-vdW": 0.49, "HSE06-D3(BJ)": 0.43, "ωB97M-V": 0.49, "spread": "0.10 eV (20%)"}, "vibrations": "calculated", "log10_prefactor_per_second_at_250_C": 12.5}}}, "inhibitor_on_the_clean_surfaces": {"Cu(110)": {"cell": "1.08 nm², 72 atoms before the gas, 4×4 k-points and 510 eV", "whole_molecule": {"held_by": "1 bond between its N and the face's Cu and 4 bonds between its C and the face's Cu", "shortest_distances_Å": {"its N to the face's Cu": 2.13, "its C to the face's Cu": 2.24}, "bader_charge_of_the_bound_molecule_e": -0.05, "binding_energy_eV": {"r²SCAN+rVV10": -1.7, "rev-vdW-DF2": -1.22, "optB88-vdW": -1.23, "spread": "0.48 eV (28%)"}, "vibrations": "calculated", "desorption": {"log10_prefactor_per_second_at_250_C": 18.0, "log10_rate_constant_per_second": {"r²SCAN+rVV10": [-1.3, 2.4, 4.9], "rev-vdW-DF2": [4.4, 7.0, 8.8], "optB88-vdW": [4.2, 6.9, 8.7], "spread": [5.7, 4.6, 3.9]}}}, "fastest_reaction_by_r²SCAN+rVV10_at_250_C": {"equation": "aniline → NHPh* + H*, by N–H scission", "doubts": ["Some of these results are doubtful; see the notes after them."], "sort": "scission of its N–H bond", "lengths_at_its_top_Å": {"N–H, parting": 1.49}, "bader_charge_of_the_gas's_atoms_at_its_end_e": -0.89, "reaction_energy_eV": {"r²SCAN+rVV10": -1.65, "rev-vdW-DF2": -0.96, "optB88-vdW": -0.92, "spread": "0.73 eV (44%)"}, "vibrations": "calculated", "log10_prefactor_per_second_at_250_C": 13.2, "notes_on_the_results": {"doubts": ["By r²SCAN+rVV10 at 250 °C its H could return within a second, so its rate holds only if that H is carried off.", "Its reaction energy is that of a lower form of the product, to which no way was calculated."]}}, "other_reactions": [{"equation": "aniline → C₆H₆N* + H*, by C–H scission", "r²SCAN+rVV10": {"reaction_energy_eV": -1.15}}]}, "SiO₂": {"cell": "1.45 nm², 101 atoms before the gas, 1×1 k-points and 540 eV", "whole_molecule": {"held_by": "1 hydrogen bond between its N and the face's H", "shortest_distances_Å": {"its N to the face's H": 1.73}, "bader_charge_of_the_bound_molecule_e": 0.11, "binding_energy_eV": {"r²SCAN+rVV10": -1.13, "rev-vdW-DF2": -1.03, "optB88-vdW": -1.3, "HSE06-D3(BJ)": -1.16, "ωB97M-V": -1.17, "spread": "0.27 eV (24%)"}, "vibrations": "calculated", "desorption": {"log10_prefactor_per_second_at_250_C": 17.4, "log10_rate_constant_per_second": {"r²SCAN+rVV10": [5.1, 7.5, 9.0], "rev-vdW-DF2": [6.3, 8.5, 9.9], "optB88-vdW": [3.1, 5.8, 7.7], "HSE06-D3(BJ)": [4.7, 7.2, 8.8], "ωB97M-V": [4.7, 7.1, 8.7], "spread": [3.2, 2.7, 2.2]}}}, "fastest_reaction_by_r²SCAN+rVV10_at_250_C": {"equation": "OH* + aniline → NHPh* + H₂O", "doubts": ["Some of these results are doubtful; see the notes after them."], "sort": "condensation of its N–H with the face's O–H group", "lengths_at_its_top_Å": {"N–H, parting": 1.34, "O–H, parting": 1.34, "Si–N, forming": 1.85, "H–O, forming": 1.18}, "desorption_barrier_of_the_by_product_eV": {"r²SCAN+rVV10": 0.5, "rev-vdW-DF2": 0.38, "optB88-vdW": 0.46, "HSE06-D3(BJ)": 0.39, "ωB97M-V": 0.47, "spread": "0.12 eV (24%)"}, "vibrations": "calculated", "log10_prefactor_per_second_at_250_C": 11.8, "notes_on_the_results": {"doubts": ["An approximate top stands in for its transition state, so its rate is rough.", "Its top is a saddle that a separate search of ours found, and wasn't converged again here."]}}, "other_reactions": [{"equation": "aniline → NHPh* + H*, by N–H scission, opening one of the face's Si–O bonds", "r²SCAN+rVV10": {"reaction_energy_eV": -0.46}, "notes_on_the_results": {"doubts": ["At 250 °C its product mostly falls back."]}}]}}, "inhibitor_layers": {"Cu(110)": {"form": "a layer of C₆H₆N from aniline, held by N–Cu and C–Cu bonds (aniline → C₆H₆N* + ½ H₂)", "molecules_in_the_cell": 4, "molecules_per_nm2": 3.7, "height_Å": 5.0, "bonds_to_the_face": {"N–Cu": {"for_each_molecule": 2.0, "mean_Å": 1.98}, "C–Cu": {"for_each_molecule": 0.8, "mean_Å": 2.29}}, "share_of_the_face_hidden_from_above": 0.97, "widest_opening_from_above_Å": 0.5, "widest_opening_with_one_missing_Å": 3.6, "energy_of_adding_the_first_eV": {"r²SCAN+rVV10": -1.42, "rev-vdW-DF2": -0.94, "optB88-vdW": -0.98, "spread": "0.48 eV (34%)"}}, "SiO₂": {"form": "a layer of C₆H₆N from aniline, held by N–Si bonds, in place of some of the face's OH (aniline + OH* → C₆H₆N* + H₂O)", "molecules_in_the_cell": 5, "molecules_per_nm2": 3.4, "height_Å": 3.9, "bonds_to_the_face": {"N–Si": {"mean_Å": 1.7}}, "hydrogen_bonds": {"the face's O–H to its N": {"for_each_molecule": 0.2, "mean_Å": 1.78}, "its N–H to the face's O": {"for_each_molecule": 0.2, "mean_Å": 2.17}}, "share_of_the_face_hidden_from_above": 0.81, "widest_opening_from_above_Å": 3.2, "widest_opening_with_one_missing_Å": 4.3, "energy_of_adding_the_first_eV": {"r²SCAN+rVV10": 0.11, "rev-vdW-DF2": 0.12, "optB88-vdW": -0.07, "HSE06-D3(BJ)": -0.05, "ωB97M-V": 0.0, "spread": "0.19 eV (173%)"}, "notes_on_the_results": {"doubts": ["By r²SCAN+rVV10 this form wouldn't be taken up in 100 s at 100 Pa and then stay for a second, between 100 and 300 °C, so the layer may not form.", "At 200 °C, with the inhibitor at 100 Pa and what it gives off at 0.1 Pa, this layer's free energy is about 0.4 eV a cell above that of a layer of 1 molecule, by r²SCAN+rVV10 and a lone molecule's thermal terms. So it would fill only with more of the inhibitor, or less of that gas."]}}}, "precursor_on_a_full_layer": {"Cu(110)": {"cell": "1.08 nm², with 124 atoms in the slab and its layer, 2×2 k-points and a cutoff of 510 eV", "whole_molecule": {"held_by": "bonding of its Hf to an inhibitor's C", "shortest_distances_Å": {"its Hf to an inhibitor's C": 2.74}, "height_of_its_Hf_above_the_undisturbed_layer's_highest_heavy_atom_Å": 1.2, "bader_charge_of_the_bound_molecule_e": -0.09, "binding_energy_eV": {"r²SCAN+rVV10": -0.69, "rev-vdW-DF2": -0.48, "optB88-vdW": -0.67, "spread": "0.21 eV (30%)"}, "vibrations": "estimated", "desorption": {"log10_prefactor_per_second_at_250_C": 17.3, "log10_rate_constant_per_second": {"r²SCAN+rVV10": [9.8, 11.3, 12.2], "rev-vdW-DF2": [12.3, "at once", "at once"], "optB88-vdW": [10.1, 11.5, 12.4], "spread": [2.5, null, null]}}}, "other_reactions": [{"equation": "[C₆H₆N]* + HfCl₄ → Cl* + [C₆H₆N]HfCl₃*, where the inhibitor's group is in square brackets", "r²SCAN+rVV10": {"reaction_energy_eV": -0.38}, "notes_on_the_results": {"doubts": ["At 250 °C its product mostly falls back."]}}]}, "SiO₂": "It wasn't calculated, since this layer isn't shown to stay at any of these temperatures, by any of the methods."}, "precursor_on_a_layer_with_one_molecule_missing": {"Cu(110)": {"cell": "1.08 nm², with 111 atoms in the slab and its layer, 2×2 k-points and a cutoff of 510 eV", "whole_molecule": {"held_by": "bonding of its Hf to an inhibitor's N, bonding of its Cl to the face's Cu, bonding of its Hf to the face's Cu and hydrogen bonding of its Cl to an inhibitor's H", "shortest_distances_Å": {"its Cl to the face's Cu": 2.28, "its Hf to an inhibitor's N": 2.17}, "height_of_its_Hf_above_the_undisturbed_layer's_highest_heavy_atom_Å": -2.9, "bader_charge_of_the_bound_molecule_e": -0.14, "binding_energy_eV": {"r²SCAN+rVV10": -2.65, "rev-vdW-DF2": -2.05, "optB88-vdW": -2.17, "spread": "0.60 eV (23%)"}, "vibrations": "estimated", "desorption": {"log10_prefactor_per_second_at_250_C": 17.3, "log10_rate_constant_per_second": {"r²SCAN+rVV10": [-13.6, -7.7, -3.7], "rev-vdW-DF2": [-6.4, -1.8, 1.2], "optB88-vdW": [-7.8, -3.0, 0.2], "spread": [7.2, 5.9, 4.9]}}}, "reactions": "No further reaction was searched, since in the learned potential the precursor reacts freely with the face itself. The products of scission of its Hf–Cl bond didn't keep their bonds as DFT relaxed them."}, "SiO₂": "It wasn't calculated, since this layer isn't shown to stay at any of these temperatures, by any of the methods."}, "comparison": {"about": "These are calculated steps on ideal slabs, and no forecast of whether or where a film grows, even where the methods agree. A rule that we built on such steps called 22 of 50 published cases of selective deposition rightly (44%), where always saying “no selectivity” gets 25. What follows comes from the same states as the rates above. The precursor's uptake is how often an empty site gains it for at least a second. Where the bound molecule stays that long, every collision is assumed to count, less any that a calculated saddle before that state turns back. Otherwise it's the collisions times the chance of its likeliest reaction that leaves its central atom there. It has a range where a product can fall back or carry that atom off, or where the whole molecule, if it ignored its neighbours, would fill most sites but leaves within a second, as the further step that uses that state up takes a second or no time. Where r²SCAN+rVV10 has a by-product leave within that second, its calculated exit is the further step, and gives no range. By our own criterion the inhibitor stays where a lone molecule takes the layer's form within 100 s at 100 Pa, and then can't return to the gas within a second. A form that loses an H to a metal, or an acidic one to a bare metallic nitride's N or a metal's adsorbed O (whose hop to the metal is assumed), stays instead unless it's over 0.2 eV uphill in free energy, with that H adsorbed or gone as H₂ at 0.1 Pa, and always where we lack the H's energy. The layer is then taken to be complete, unless heat removes one of its molecules, or takes one over the top of a scission on a metal (other than a β hydrogen's), within a second, which may only thin it, and the precursor then has no rate. Nor has it where a form that wouldn't last crosses such a top, or loses one of two fragments other than H, sooner than it returns to the gas. Otherwise, where no form stays the surface is taken to be clean, though a few molecules may still break there, and where only another form does, whose layer wasn't calculated, the precursor has no rate. A layer is full by our own cut-off on what a further molecule gains, and a missing molecule's site is as it was before the inhibitor came. Further bonds, cross-links and reactions of a molecule's leftover ligands are left out, and only a few sorts of loss were searched. A form that has given off a by-product is assumed not to return, though on a hydroxylated oxide it might, by taking a neighbouring OH's proton.", "the_inhibitor's_fate": {"Cu(110)": {"note": "These leave out its decomposition, which has no calculated rate.", "r²SCAN+rVV10": ["stays unless it decomposes", "stays unless it decomposes", "stays unless it decomposes"], "rev-vdW-DF2": ["stays unless it decomposes", "stays unless it decomposes", "stays unless it decomposes"], "optB88-vdW": ["stays unless it decomposes", "stays unless it decomposes", "stays unless it decomposes"]}, "SiO₂": {"r²SCAN+rVV10": ["reacts too slowly to stay", "reacts too slowly to stay", "reacts too slowly to stay"], "rev-vdW-DF2": ["reacts too slowly to stay", "reacts too slowly to stay", "reacts too slowly to stay"], "optB88-vdW": ["reacts too slowly to stay", "reacts too slowly to stay", "reacts too slowly to stay"], "HSE06-D3(BJ)": ["reacts too slowly to stay", "reacts too slowly to stay", "reacts too slowly to stay"], "ωB97M-V": ["reacts too slowly to stay", "reacts too slowly to stay", "reacts too slowly to stay"]}}, "log10_of_the_precursor's_uptake_on_Cu(110)_over_that_on_SiO₂": {"without the inhibitor": {"r²SCAN+rVV10": [0.0, 0.0, 0.0], "rev-vdW-DF2": [0.1, "-3.7 to 0.4", "-5.0 to 1.0"], "optB88-vdW": [0.0, "-4.2 to 0.0", "-6.0 to 0.1"], "spread": [0.1, 4.2, 6.0]}}, "at_250_C": {"the inhibitor": "By r²SCAN+rVV10, on Cu(110) the inhibitor stays unless it decomposes, and on SiO₂ it reacts too slowly to stay. On Cu(110) the layer's form lasts only if the H that it loses is carried off. On Cu(110) no rate is given for the layer's loss by heat or H₂O. On SiO₂ the inhibitor would react in about 10^4.9 s, so a longer dose or a slightly lower barrier would leave some of it. On SiO₂ the inhibitor's own barrier is rough, as its top is no saddle.", "without the inhibitor": "By r²SCAN+rVV10, on Cu(110) the precursor binds by 2.6 eV and stays, and is assumed to be taken up at every collision, which is an upper limit, as any barrier on its way in is left out. On SiO₂ the precursor is taken up by reacting (O–H* + HfCl₄ → O–HfCl₃* + HCl), at about 10^4 s⁻¹. Its calculated uptake is within tenfold on the two by r²SCAN+rVV10, but left undecided between the two by rev-vdW-DF2 and optB88-vdW. It's over 1 s⁻¹ on both by r²SCAN+rVV10."}}, "run_times": {"about": "Measured hours of all the calculations that this pair draws on, most of which other records share. A card is a GPU.", "programs": ["dft", "dft", "PET-MAD-S 1.6.0", "simple-dftd3 1.7"], "r²SCAN+rVV10": {"core_hours": 812.64}, "rev-vdW-DF2": {"core_hours": 102.55}, "optB88-vdW": {"core_hours": 110.88}, "HSE06-D3(BJ)": {"core_hours": 2.75, "card_hours": 0.1}, "ωB97M-V": {"core_hours": 6.97, "card_hours": 0.2}, "searches, and other runs": {"core_hours": 320.02, "card_hours": 0.19}}}